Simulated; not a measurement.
{"formula": "C16H16ClNO4", "space_group": "Cc", "property": "effective masses", "method": {"name": "r²SCAN+rVV10 without spin–orbit coupling or phonons, as the bare bands' conductivity masses, averaged over each edge's carriers at 300 K", "program": "The DFT code and BoltzTraP2 26.3.1"}, "notes": ["A carrier's mass is the harmonic mean over directions.", "The distance to the next band is the least at one k-point, among the states within 0.1 eV of the edge.", "A density-of-states mass gives the effective density of states at 300 K, and can lie under the conductivity mass where a band isn't parabolic.", "Values are capped at 50 mₑ. A heavier mass is only rough, and the interpolation's noise can make it far too light.", "Coordinates of k are in the reciprocal axes of the conventional cell.", "The remaining notes are on the crystal's structure and ground state.", "In a crystal of molecules, the gap in r²SCAN+rVV10 was typically 35 to 45% narrower than by G₀W₀ in our tests."], "structure": {"cell": {"a": 9.145, "b": 25.448, "c": 6.933, "beta": 111.34}, "sites": [["C", "4a", 0, 0.0474, 0], ["C", "4a", -0.0075, 0.3973, 0.7584], ["C", "4a", -0.0087, 0.3526, 0.8731], ["C", "4a", 0.0536, 0.1504, 0.1468], ["C", "4a", 0.0496, 0.2449, 0.0765], ["C", "4a", 0.0852, 0.1075, 0.2801], ["C", "4a", 0.0858, 0.201, 0.2282], ["C", "4a", 0.1329, 0.4238, 0.7943], ["C", "4a", 0.131, 0.334, 0.0208], ["C", "4a", 0.1445, 0.1156, 0.4947], ["C", "4a", 0.1478, 0.2095, 0.4417], ["C", "4a", 0.1762, 0.1665, 0.5753], ["C", "4a", 0.272, 0.4064, 0.9435], ["C", "4a", 0.2709, 0.3612, 0.0545], ["C", "4a", 0.3137, 0.0479, 0.6662], ["C", "4a", 0.2986, 0.2194, 0.869], ["H", "4a", 0.0083, 0.1453, -0.019], ["H", "4a", 0.0742, 0.0647, 0.9237], ["H", "4a", 0.1709, 0.249, 0.5027], ["H", "4a", 0.2418, 0.2839, 0.2629], ["H", "4a", 0.209, 0.25, 0.8272], ["H", "4a", 0.3142, 0.0137, 0.7605], ["H", "4a", 0.3244, 0.0356, 0.5214], ["H", "4a", 0.3469, 0.2144, 0.0363], ["H", "4a", 0.3802, 0.4276, 0.9711], ["H", "4a", 0.3798, 0.3461, 0.1657], ["H", "4a", 0.4111, 0.074, 0.7502], ["H", "4a", 0.3921, 0.2303, 0.8142], ["H", "4a", 0.3808, 0.437, 0.4321], ["H", "4a", 0.3844, 0.0889, 0.1412], ["H", "4a", 0.3821, 0.1676, 0.3474], ["H", "4a", 0.4986, 0.495, 0.4822], ["O", "4a", 0.0632, 0.0568, 0.2185], ["O", "4a", 0.1664, 0.0741, 0.6263], ["O", "4a", 0.2336, 0.1698, 0.7843], ["O", "4a", 0.4478, 0.2594, 0.4016], ["N", "4a", 0.1378, 0.2891, 0.1421], ["Cl", "4a", 0.1372, 0.4792, 0.6494]], "relaxed_in": "r²SCAN+rVV10", "starting_structure": "a measured one from the Crystallography Open Database"}, "values": {"electron_mass_mₑ": 13, "electron_masses_by_direction_mₑ": {"at 8° from c": 5.2, "at 8° from the normal to the bc plane": 31, "along b": "over 50"}, "electron_density_of_states_mass_mₑ": 13, "effective_density_of_conduction_states_at_300_K_per_cm3": 1.2e+21, "conduction_bottom_at": "near k = (0.1, 0, 0.4)", "distance_to_the_next_conduction_band_eV": 0.0, "hole_mass_mₑ": 14, "hole_masses_by_direction_mₑ": {"along b": 11, "at 10° from a": 15, "at 10° from the normal to the ab plane": 20}, "hole_density_of_states_mass_mₑ": 8.9, "effective_density_of_valence_states_at_300_K_per_cm3": 6.7e+20, "valence_top_at": "near k = (0.44, 0, −0.56)", "distance_to_the_next_valence_band_eV": 0.0}, "ground_state": {"method": "r²SCAN+rVV10", "program": "dft", "energy_above_hull_meV_per_atom": 265, "magnetic_order": "none"}, "notes_on_the_results": {"notes": ["The conduction band comes within 0.02 eV of its bottom at a point near k = (0.44, 0, −0.56) too.", "Electrons, whose edge lies at a point near k = (0.1, 0, 0.4): 5.25 mₑ at 8° from c, 30.9 at 8° from the normal to the bc plane and 71 along b, with a harmonic mean of 12.7. Their band comes within 0.02 eV of that edge at a point near k = (0.44, 0, −0.56), where the gap counts as direct. Their density-of-states mass, with all bands and valleys, is 13.1 mₑ. At the edge's own wavevector, the next band lies 0.05 eV higher. Among the states within 0.1 eV of the edge, that vertical distance falls to zero."], "on_the_method": {"known_error": "We have no test on crystals of molecules or on bands as narrow as its electrons' and holes', whose masses depend strongly on the functional, and whose real carriers often hop as small polarons."}}, "run_times": {"this_property": ["r²SCAN+rVV10 single point with band energies, 6 runs (76 atoms, 15 k-points): from 25 s (bands at 2 k-points) to 6.9 min (bands at 320 k-points) on 16 vCPUs, summing to 12 min.", "BoltzTraP2, band interpolation and Boltzmann transport (76 atoms, 8 bands, 196 irreducible k-points): 3 s on 4 vCPUs (Intel Xeon).", "Together these used 3.1 vCPU-hours."]}}